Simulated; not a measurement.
{"formula": "LaCuSe2", "space_group": "P2/m", "property": "band gap", "method": {"name": "HSE06, without phonons or spin–orbit coupling, but for the values that name the coupling", "program": "dft", "known_error": "In our tests on 80 compounds of Cu or Ag, HSE06 missed the measured gap by 0.35 eV on average, and was usually too narrow."}, "notes": ["Coordinates of k are in the reciprocal axes of the conventional cell."], "values": {"band_gap_eV": 1.83, "gap_type": "indirect", "valence_top_at": "Γ", "conduction_bottom_at": "zone-boundary point k = (0.5, 0.5, −0.5)", "least_direct_gap_eV": 2.03, "least_direct_gap_at": "zone-boundary point k = (0.5, 0.5, −0.5)", "band_gap_with_spin_orbit_eV": 1.79}, "structure": {"cell": {"a": 6.525, "b": 4.221, "c": 7.366, "beta": 90.73}, "sites": [["La", "1a", 0, 0, 0], ["La", "1f", 0, 0.5, 0.5], ["Cu", "2m", 0.3601, 0, 0.3358], ["Se", "2m", 0.2651, 0, 0.6644], ["Se", "2n", 0.2658, 0.5, 0.1744]], "relaxed_in": "r²SCAN+rVV10", "starting_structure": "a calculated one from the Alexandria database"}, "ground_state": {"method": "r²SCAN+rVV10", "program": "dft", "energy_above_hull_meV_per_atom": 102, "band_gap_eV": 1.32, "magnetic_order": "none"}, "notes_on_the_results": {"notes": ["The gap with spin–orbit coupling is HSE06's, less the 0.04 eV that the coupling takes from the gap in r²SCAN on this structure.", "The remaining notes are on the crystal's structure and ground state.", "The crystal lies 102 meV per atom above another structure of this formula, a measured one (COD 1532579) in space group P2_1/c."]}, "run_times": {"this_property": ["HSE06 single point with band energies (8 atoms, 80 k-points, bands at 4 k-points): 24 s on 16 vCPUs (AMD EPYC).", "r²SCAN single point, 2 runs (8 atoms): 7 s (48 k-points) and 20 s (180 k-points) on 4 vCPUs.", "r²SCAN single point with band energies, 2 runs (8 atoms, 48 k-points): 8 s (bands at 10 k-points) and 17 s (bands at 101 k-points) on 4 vCPUs.", "r²SCAN+SOC single point with band energies (8 atoms, 48 k-points, with a search for the band edges over many further k-points): 10 s on 16 vCPUs (AMD EPYC).", "Together these used 13 vCPU-minutes.", "Of these, the runs added for a study of the band edges with spin–orbit coupling (methods run: r²SCAN, r²SCAN+SOC) used 6.1 vCPU-minutes.", "A calculation may also rest on runs that weren't added for it."]}}